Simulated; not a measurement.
{"formula": "La3Mg3Pt2Cu", "space_group": "P-62m", "property": "phonon-limited electrical resistivity", "method": {"name": "Harmonic phonons and their coupling to the electrons by linear response in PBEsol, with spin–orbit coupling, and then the Boltzmann equation, whose result our own script scales to the converged plasma energy", "program": "dft", "known_error": "In our tests on 16 heavy metals it gave 0.6 to 1.3 times the measured resistivities, and typically 0.85 times."}, "notes": ["The mesh of phonons stands for a supercell 12 Å wide. The electrons' smearing of 0.4 eV, with which the phonons were calculated, can hide a weak charge-density wave. For the sums over the Fermi surface, the phonons and their coupling were interpolated onto a much denser mesh.", "The resistivity that is given without an axis is the inverse of the conductivity's mean over directions, the mean free path is a mean too, and the plasma energy a root mean square.", "In our tests on 19 superconductors, which were without spin–orbit coupling, λ in PBEsol missed the value inferred from experiment by a factor of 1.4 on average.", "It's in PBEsol since we don't run r²SCAN's linear response with spin–orbit coupling."], "caution": "Some of these results are doubtful; see the notes after them.", "values": {"resistivity_300K_microohm_cm": 59, "resistivity_by_axis_300K_microohm_cm": {"a": 86, "c": 36}, "resistivity_rise_300K_percent_per_K": 0.35, "resistivity_77K_microohm_cm": 12, "resistivity_of_8nm_wire_along_best_of_three_axes_300K_microohm_cm": 44, "current_weighted_mean_free_path_300K_nm": 3.6, "drude_lifetime_300K_fs": 8.8, "electronic_thermal_conductivity_by_wiedemann_franz_300K_W_per_m_K": 12, "plasma_energy_eV": 3.1, "plasma_energy_by_axis_eV": {"a": 2.5, "c": 3.9}, "root_mean_square_fermi_speed_1e6_m_per_s": 0.32, "states_of_both_spins_at_fermi_level_per_eV_per_atom": 0.79, "electron_phonon_coupling_lambda": 0.48, "transport_electron_phonon_coupling": 0.48, "phonon_energy_below_which_half_of_the_transport_coupling_lies_meV": 10, "phonon_energy_below_which_half_of_the_resistivity_at_77K_lies_meV": 9.9}, "structure": {"cell": {"a": 7.702, "c": 4.137}, "sites": [["La", "3f", 0.4193, 0, 0], ["Mg", "3g", 0.7653, 0, 0.5], ["Pt", "2d", "1/3", "2/3", 0.5], ["Cu", "1a", 0, 0, 0]], "relaxed_in": "r²SCAN", "starting_structure": "a guess, made by putting other elements into another crystal's structure, and relaxing or resizing it with learned potentials"}, "ground_state": {"method": "r²SCAN", "program": "dft", "energy_above_hull_meV_per_atom": 0, "magnetic_order": "none"}, "notes_on_the_results": {"notes": ["The values aren't for the structure given, but for the one to which it relaxes again in PBEsol without spin–orbit coupling, where its volume is 3.6% smaller.", "The density of states is averaged over much less than 0.1 eV, and a mean over that range differs from it.", "In μΩ cm, the resistivity is 1207 times the transport coupling, λ_tr, over the square of the plasma energy in eV, times 0.98 for how fully 300 K excites the phonons, and times 0.98 for the rest: the current favours the states that scatter least, and the bands change within kT of the Fermi level. The rise with temperature and the value at 77 K are by Ziman's formula, which at 77 K lay 10 to 80% above the full Boltzmann equation in our tests.", "The wire is a square one along c, the best of three directions at right angles, whose walls scatter every electron diffusely. Wires in other directions may differ: in our two tests on cubic metals, they gave up to 7% more in NiAl, and about twice as much in ReO₃.", "The mean free path isn't scaled to the converged plasma energy, and its convergence with the mesh for the Fermi surface wasn't checked. With an eighth of the points on the mesh for the Fermi surface, the resistivity comes out within 1%, and the wire's differs by under 1%. The full mesh's density of states is within 3% of the converged one. The phonons' own mesh wasn't refined. At q = (0, 0, 0.5) and q = (0.5, 0, 0.5) in the reciprocal axes of the cell that is given, where a distortion would double the primitive cell, the phonons are merely interpolated, so an instability there could be missed."]}, "run_times": {"this_property": ["PBEsol single point, 2 runs (9 atoms): 11 s (54 k-points) and 30 s (588 k-points) on 4 vCPUs (Intel Xeon).", "PBEsol relaxation (9 atoms, 225 k-points, 5 steps): 29 s on 4 vCPUs (Intel Xeon).", "PBEsol+SOC DFPT electron–phonon coupling with its ground state, Boltzmann resistivity and Eliashberg equations (9 atoms, 324 k-points, 12-point q-mesh, 6,144-point fine k- and q-mesh): 57 min on 60 vCPUs (Intel Xeon).", "Together these used 57 vCPU-hours."]}}